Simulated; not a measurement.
{"formula": "BaAu2GaAl", "space_group": "I-4m2", "property": "Bader charges", "method": {"name": "r²SCAN, with Bader's analysis of the density", "program": "our DFT code", "known_error": "In our tests on over 100 crystals, our DFT code's and VASP's mean charges of an element differed by 0.01 e in the median, and by about 0.3 e at most, in perchlorates, where our DFT code's match a calculation with all the electrons."}, "notes": ["A Bader charge is not an oxidation state: in a salt it's usually smaller, and in an alloy it also counts how the atoms share the space.", "Our own script averages the atoms' charges, and gives any maximum of the density on a bond between two like atoms of a non-metal or metalloid to those atoms.", "Electrons between the atoms, as in an electride, count as an atom's unless the density has a maximum there.", "The values leave out spin–orbit coupling."], "structure": {"cell": {"a": 4.514, "c": 11.406}, "sites": [["Ba", "2a", 0, 0, 0], ["Au", "4e", 0, 0, 0.3645], ["Ga", "2c", 0, 0.5, 0.25], ["Al", "2d", 0, 0.5, 0.75]], "relaxed_in": "r²SCAN", "starting_structure": "a calculated one from the Alexandria database"}, "values": {"mean_charges_e": {"Ba": 1.33, "Au": -1.61, "Ga": 0.38, "Al": 1.52}, "mean_basin_volumes_Å3": {"Ba": 26.1, "Au": 31.3, "Ga": 16.9, "Al": 10.6}}, "ground_state": {"method": "r²SCAN", "program": "our DFT code", "energy_above_hull_meV_per_atom": 56, "magnetic_order": "none"}, "run_times": {"this_property": ["Our DFT code, r²SCAN single point with Bader charges (5 atoms, 864 k-points): 33 s on 4 vCPUs (Intel Xeon)."]}}